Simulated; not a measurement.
{"formula": "Ti3InC", "space_group": "Cmcm", "property": "plasma frequency and Fermi velocity", "method": {"name": "r²SCAN", "program": "The DFT code and BoltzTraP2 26.3.1", "known_error": "In our tests on 28 metals, its plasma frequencies missed the measured ones by 13% in the median and were mostly too high, most of all in the magnets Fe and FeSn, at 1.7 and 2.6 times the measured."}, "notes": ["BoltzTraP2 interpolated the bands from 264 irreducible k-points. The sums over the Fermi surface are at 300 K, without spin–orbit coupling. The plasma frequency is Drude's, unscreened. All electrons are taken to have one mean free path λ, which isn't calculated. Correlations that make electrons heavier are left out."], "values": {"plasma_frequency_eV": 3.37, "rms_fermi_velocity_1e5_m_per_s": 3.08, "resistivity_times_mean_free_path_1e-16_ohm_m2": 14.2, "lowest_plasma_frequency_eV": 1.86, "highest_plasma_frequency_eV": 4.51, "resistivity_times_mean_free_path_along_best_axis_1e-16_ohm_m2": 8.05, "resistivity_times_mean_free_path_along_worst_axis_1e-16_ohm_m2": 39.4}, "structure": {"cell": {"a": 3.146, "b": 11.36, "c": 8.645}, "sites": [["Ti", "4c", 0, 0.0249, 0.25], ["Ti", "8f", 0, 0.3805, 0.0344], ["In", "4c", 0, 0.7459, 0.25], ["C", "4a", 0, 0, 0]], "relaxed_in": "r²SCAN", "starting_structure": "a calculated one from the Alexandria database"}, "ground_state": {"method": "r²SCAN", "program": "dft", "energy_above_hull_meV_per_atom": 35, "magnetic_order": "none"}, "notes_on_the_results": {"notes": ["The plasma frequency is 4.51 eV along a, 3.21 along c and 1.86 along b, with a root mean square of 3.37. On their own k-mesh, these sums have 0.71 states per eV and atom at the Fermi level.", "The resistivity times λ is 8.05 × 10⁻¹⁶ Ω m² along a, 16.4 along c and 39.4 along b, with a harmonic mean of 14.2.", "The remaining notes are on the crystal's structure and ground state.", "The crystal lies 35 meV per atom above another structure of this formula, one from the Materials Project in space group Pm-3m."]}, "run_times": {"this_property": ["r²SCAN single point with band energies, 3 runs (10 atoms, 324 k-points): from 12 s (bands at 264 k-points) to 27 s (bands at 320 k-points) on 16 vCPUs (Intel Xeon), summing to 52 s.", "BoltzTraP2, band interpolation and Boltzmann transport, 2 runs (10 atoms, 7 bands): 4 s (96 irreducible k-points) and 4 s (264 irreducible k-points) on 4 vCPUs (AMD EPYC).", "Together these used 14 vCPU-minutes."]}}